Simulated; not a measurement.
{"film": "amorphous In–Ga oxide (In:Ga = 1:2)", "defect": "one added H", "method": "Plane-wave PAW DFT in VASP 6.6.1, with the potentials In_d, Ga_d_GW, Zn, O and H, at 450 eV, in a periodic amorphous cell of about 72 metal atoms, made self-consistent at the one k-point (¼, ¼, ¼). Each run begins with a rough one in PBEsol, which in a charged cell gives a BRMIX warning, as it starts from neutral atoms. Every run is a single point at a structure that r²SCAN relaxed in our DFT code, in a cell that a learned potential had quenched. A defect's structure is a minimum from a search about one site. It needn't be the lowest there, nor its charge the stable one. The cell has one defect for about 100 O, and a uniform background cancels any charge. Its O are matched to the perfect film's by the least movement, which also names any vacant site, and a distance from the defect is from the nearest of that site and its H. r²SCAN and LAK are meta-GGAs, and HSE06 is a screened hybrid. A quadrupole coupling, as NMR sees it, is C_Q = eQV_zz/h, where V_zz is the largest principal value in size of the electric field gradient at the nucleus, with the atoms at rest and no spin. η is that tensor's asymmetry, from 0 to 1, and near 1 the sign of C_Q means little. Q is 2.85783 for ²H, −25.58 for ¹⁷O, 772 for ¹¹⁵In, 107 for ⁷¹Ga and 122 for ⁶⁷Zn, in mb (Pyykkö, Mol. Phys. 116, 1328, 2018), the last good to 8%. The cores are frozen, so their polarisation is left out. The atoms described are any H, any hydroxyl's O, the nearest metal to any H on metal and, where electrons are trapped, the nearby metal or pair of metals whose spheres gain most s electrons in r²SCAN. Beside an H, those must also match the metals that hold the electrons in our DFT code. If that leaves no O or no metal, the most changed one is added, which is that within 4 Å whose 1s level the defect moves most, up or down. In, Ga and Zn count as bonded to O within 2.65, 2.35 and 2.5 Å, and to H within 2.45, 2.2 and 2.25, and H to O within 1.3.", "film's_making": "The film is modelled by 8 cubic, periodic and stoichiometric cells of 180 atoms, with no surface and no hydrogen of their own. A learned potential cooled each from a melt, at 10 K/ps from 1,900 to 700 K, at no pressure. r²SCAN relaxed the cells to zero pressure, though a cube keeps a shear stress of about 1 GPa, and aged them: it put a vacancy (neutral, and +2) or a proton at each O, or a hydride beside each metal atom, relaxed, undid that and relaxed again, and kept any form that was over 0.04 eV lower with no O–O or metal–metal bond. A wider search can still find lower ones. A sputtered or ALD film isn't made so, and its structure may differ.", "known_errors": "Against PySCF's r²SCAN with all electrons in 11 small molecules, the gradients at In, Ga and Zn were on average 10 to 12% too small with the usual potentials, and 2 to 4% with semicore ones, which free the next s and p shells. With either they were about 4% too small at O, and 3% too large at H. In four cells of amorphous InGaZnO₄, semicore potentials raised In's by 10%, Ga's by 9% and Zn's by 4%. No value here is corrected for that. In five defects' cells with the usual potentials, a cutoff of 600 eV or four k-points moved an element's in r²SCAN by under 1% on average. No larger cell was tried, and no second code has repeated a film.", "lab_check": "Against seven measured couplings of Zn, Ga and O in crystalline oxides and hydroxides, r²SCAN's median miss was 20%, which misses our bar of 15%, LAK's 20% and HSE06's 18%. r²SCAN's were 20 to 26% too small at three Ga, 43% at the one Zn, and up to 17% too large at three O. With semicore potentials, which we tried afterwards, its median miss was 18%. We found none at In or H, or in a film.", "series": "Quadrupole couplings: added H atoms in amorphous In–Ga oxide (In:Ga = 1:2)", "cell": {"name": "cell 1, site 140", "atoms_with_no_defect": "In24 Ga48 O108", "side_Å": 13.02, "film's_density_g/cm³": 5.82}, "charge": "−1", "hydrogen_is": "H on metal", "atoms_within_4_Å_of_the_defect_or_described_below,_by_their_numbers_in_this_cell,_xyz_in_Å": "H 180: 0.00 0.00 0.00; In 5: 1.10 -1.46 0.40; In 22: -1.80 0.48 -0.30; O 151: 1.30 -1.03 -1.83; O 133: 1.58 0.09 1.90; O 125: -1.05 2.37 0.07; O 172: -0.77 1.19 -2.23; Ga 71: 0.44 2.36 -1.20; Ga 47: -0.26 -0.47 -2.70; O 140: -0.80 -2.62 0.35; O 130: -2.41 -0.58 1.33; O 111: -1.65 -1.41 -1.87; O 74: 1.64 2.81 0.16; Ga 68: 2.20 1.80 1.60; O 82: 2.02 1.58 -2.21; O 98: 1.25 -2.52 2.44; Ga 56: 2.95 -0.05 -2.30; Ga 55: -0.94 -3.38 -1.33; O 144: 3.65 -0.69 -0.64; Ga 24: -2.66 -2.47 1.26; Ga 65: 1.51 -0.96 3.48; O 138: 2.22 -3.27 -0.12; O 178: -3.66 0.60 -1.37", "about_this_form": ["This form came from a search for H on metal, which usually isn't the lowest at this charge: in r²SCAN a hydroxyl beside a metal–metal bond is often lower."], "nuclei": [{"nucleus": "²H of atom 180", "is": "an H on metal", "neighbours_(and_how_many_O_each_metal_has)": "In at 1.87 Å (5 O), In at 1.88 Å (5 O); nearest O at 2.47 and 2.47 Å", "C_Q_MHz": {"r²SCAN": 0.067, "LAK": 0.07, "HSE06": 0.069}, "η": {"r²SCAN": 0.17, "LAK": 0.17, "HSE06": 0.18}}, {"nucleus": "¹⁷O of atom 172", "is": "the most changed O within 4 Å", "neighbours_(and_how_many_O_each_metal_has)": "Ga at 1.80 Å (4 O), Ga at 1.97 Å (5 O), In at 2.16 Å (6 O), In at 2.30 Å (5 O)", "from_the_defect_Å": 2.64, "in_the_perfect_film": "Ga at 1.94 Å (5 O), Ga at 1.95 Å (5 O), In at 2.14 Å (6 O), In at 2.21 Å (5 O)", "moved_from_there_Å": 0.15, "in_the_perfect_film_in_r²SCAN": {"C_Q_MHz": 1.82, "η": 0.19}, "C_Q_MHz": {"r²SCAN": 2.81, "LAK": 2.68, "HSE06": 2.89}, "η": {"r²SCAN": 0.9, "LAK": 0.92, "HSE06": 0.88}}, {"nucleus": "¹¹⁵In of atom 5", "is": "the nearest metal to an H on metal", "neighbours": "O at 2.19, 2.21, 2.23, 2.28 and 2.30 Å; H at 1.87 Å; nearest metal Ga at 3.14 Å", "from_the_defect_Å": 1.87, "in_the_perfect_film": "O at 2.06, 2.15, 2.16, 2.21 and 2.23 Å; nearest metal Ga at 3.06 Å", "moved_from_there_Å": 0.22, "in_the_perfect_film_in_r²SCAN": {"C_Q_MHz": 267, "η": 0.52}, "C_Q_MHz": {"r²SCAN": 205, "LAK": 202, "HSE06": 213}, "η": {"r²SCAN": 0.95, "LAK": 0.97, "HSE06": 0.94}}], "other_atoms_within_4_Å": {"columns": "the atom (and its neighbours), its distance from the defect in Å, C_Q in MHz in the perfect film in r²SCAN, the same here in r²SCAN, LAK and HSE06, and η here in r²SCAN", "rows": ["In 22 (5 O and 1 H, was 5 O) 1.88 356 227 225 235 0.64", "O 151 (InGa3, was InGa2) 2.47 4.15 2.67 2.54 2.79 0.80", "O 133 (InGa2) 2.47 5.33 5.52 5.10 5.76 0.61", "O 125 (In2Ga) 2.60 5.34 5.56 5.13 5.85 0.52", "Ga 71 (5 O) 2.69 17.1 -16.3 -16.5 -16.8 0.91", "Ga 47 (4 O, was 5 O) 2.75 -11.8 -21.1 -21.2 -22.1 0.21", "O 140 (In2Ga2) 2.76 3.10 3.51 3.40 3.55 0.25", "O 130 (InGa2) 2.82 5.35 5.65 5.27 5.85 0.22", "O 111 (InGa3) 2.87 -2.91 3.42 3.18 3.55 0.69", "O 74 (Ga3) 3.26 6.61 6.78 6.42 6.93 0.71", "Ga 68 (4 O) 3.26 -16.0 -14.6 -14.7 -15.3 0.67", "O 82 (Ga3) 3.39 4.76 5.12 4.73 5.37 0.14", "O 98 (In2Ga2) 3.72 -2.90 -3.04 -2.87 -3.15 0.96", "Ga 56 (5 O) 3.74 -16.2 -10.3 -10.4 -10.7 0.84", "Ga 55 (5 O) 3.75 15.8 22.9 23.4 23.9 0.70", "O 144 (Ga3) 3.77 5.67 4.78 4.48 4.98 0.35", "Ga 24 (5 O) 3.84 -13.6 -12.0 -12.2 -12.6 0.73", "Ga 65 (4 O) 3.91 14.6 13.5 13.6 14.1 0.43", "O 138 (InGa2) 3.95 4.97 4.23 4.05 4.36 0.76", "O 178 (InGa2) 3.96 4.57 5.00 4.77 5.15 0.78"]}, "run_times": ["r²SCAN ground state, with core levels and field gradients, in VASP, 2 runs (180 to 181 atoms): 533 to 542 s each on 16 vCPUs (AMD EPYC, Intel Xeon).", "LAK ground state, with core levels and field gradients, in VASP (181 atoms): 865 s on 16 vCPUs (AMD EPYC).", "HSE06 ground state, with core levels and field gradients, in VASP (181 atoms): 2,679 s on 16 vCPUs (Intel Xeon)."]}